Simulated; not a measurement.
{"formula": "NiCr3(SO4)6", "space_group": "R3", "property": "lattice thermal conductivity", "of": {"temperature_K": 600}, "method": {"name": "the phonons' Boltzmann equation with three-phonon, four-phonon and isotope scattering but none by electrons or spins, and wave-like tunnelling between branches, on forces from r²SCAN+U", "program": "The DFT code, phono3py 4.13 and FourPhonon 1.3, with our own scripts for the force constants", "known_error": "In our tests near 300 K, some in PBEsol, crystals that were too anharmonic for this method or had imaginary modes came out at 0.3 to 4 times the measured value."}, "notes": ["The crystal is taken as perfectly ordered, and any mixing of its elements on one kind of site, as in a solid solution, would usually lower the conductivity, and greatly if their masses differ widely.", "An element's sites are numbered in the order in which the structure lists them.", "The supercells' electrons are smeared by 0.2 eV, which weakens any anomaly that comes from the Fermi surface.", "Wavevectors q are in the reciprocal axes of the conventional cell.", "The remaining notes are on the crystal's structure and ground state.", "In our tests on oxides, the gap in r²SCAN with a U missed measured ones by 0.5 eV on average, and was about as often too wide as too narrow.", "r²SCAN+U can choose the wrong magnetic order, or give one to a crystal that really has none."], "caution": "Some of these results are doubtful; see the notes after them.", "values": {"conductivity_W_per_m_K": null}, "structure": {"cell": {"a": 8.136, "c": 22.059}, "sites": [["Ni", "3a", 0, 0, -0.0006], ["Cr", "3a", 0, 0, 0.2064], ["Cr", "3a", 0, 0, 0.4937], ["Cr", "3a", 0, 0, 0.6995], ["S", "9b", 0.001, 0.7097, 0.0992], ["S", "9b", 0.0504, 0.3777, 0.2673], ["O", "9b", -0.0154, 0.1897, 0.5424], ["O", "9b", 0.0471, 0.8316, 0.442], ["O", "9b", 0.0864, 0.8612, 0.7489], ["O", "9b", 0.0867, 0.853, 0.0521], ["O", "9b", 0.1418, 0.6875, 0.8238], ["O", "9b", 0.1624, 0.4659, 0.9296], ["O", "9b", 0.1872, 0.4281, 0.6138], ["O", "9b", 0.1996, 0.4448, 0.3157]], "relaxed_in": "r²SCAN+U (U = 2.4 eV on Ni and 1 eV on Cr)", "starting_structure": "a calculated one from the Materials Project"}, "ground_state": {"method": "r²SCAN+U", "program": "dft", "energy_above_hull_meV_per_atom": 17, "magnetic_order": "ferrimagnetic", "kind_of_order_is_decided_in_this_method": false}, "notes_on_the_results": {"notes": ["The conductivity isn't settled, since the calculation gives its phonons a mean width of 8.6% of their frequencies, which is too wide for the method, whose limit is 8%. That width may be the method's error, since the crystal has stiff bonds, with phonons up to 1238 cm⁻¹, and where such bonds swing, as in a molecular ion, this method can overstate four-phonon scattering. Without four-phonon scattering, whose calculated rates are unsure once they are so high, the mean width would be 3.9%. The fitted force constants give no imaginary phonon.", "The solution itself came to 0.98 W/(m K), as a mean over directions. That and the figures below may be far off, and count as no values. In our tests, crystals that were too anharmonic mostly came out at 0.4 to 0.9 times their measured conductivities, but CuI at 4 times. The force constants were fitted to the forces in 92 randomly displaced supercells, without the long-range forces of Born charges, which need a gap.", "By direction, the solution came to 0.95 W/(m K) in the plane of a and b, and 1.06 along c.", "The forces are those of the ferrimagnetic state that was calculated, at 0 K. Heat that the spins carry is left out, and so is their scattering of phonons. That scattering would lower the lattice's part, above all where the spins are disordered. In r²SCAN+U the crystal has no gap, or one of under 0.1 eV. Heat that electrons carry, which is most of a good metal's, is left out, and so is their scattering of phonons. In our test, InAs, InSb and black phosphorus, whose calculated gaps are under 0.1 eV, came within 13% of their measured conductivities. Cu, TiC and θ-TaN came within 15% of the lattice's part in published calculations that have that scattering, but W was 4 times as high. Al was about 2 to 3.5 times as high as published even without it. TiN, HfN, TaC and NbC, which were checked for their high values, were 4 to 9 times as high as published lattice parts.", "The heat capacity is 2.85 MJ/(m³ K). In displacements as large as classical thermal motion's, the cubic forces are 20% of the harmonic ones. The strongest bonds set that figure, which says little of a loosely held atom. Over all the modes, most of which carry little heat, the phonons' widths are on average 8.6% of their frequencies, and would be 3.9% without four-phonon scattering. Four-phonon collisions make 54% of the scattering of those that carry the heat.", "Half of the heat is carried by phonons below 84 cm⁻¹, and nine tenths below 263, in a spectrum that reaches 1238 and whose widest gap runs from 672 to 946. Half is carried by free paths of over 0.78 nm, in modes that hold 1.8% of the heat capacity. Half is carried by phonons that are faster than 1.7 km/s, and half by those that live longer than 0.46 ps. These medians follow whichever modes still carry the heat, so more scattering can raise them.", "By frequency, in steps of 50 cm⁻¹ from zero, the shares of the heat are 31, 24, 15, 11, 7, 4 and 4%, with 4% above 350. By branch, counted from the lowest at each wavevector, the first 6 carry 9, 27, 12, 3, 3 and 2%, and the other 96 together 44%.", "These are the 8 modes with the largest shares of the heat on this mesh of 225 wavevectors, each with its number of equivalent wavevectors, its frequency, speed and lifetime, and their joint share: branch 2 at q = (1/5, 0, 0), ×6, 37 cm⁻¹, 3.7 km/s, 1.8 ps, 7.3%; branch 2 at q = (0, 1/5, 1/3), ×6, 37 cm⁻¹, 3.0 km/s, 2.6 ps, 5.5%; branch 3 at q = (0, 0, 1/3), ×2, 28 cm⁻¹, 5.4 km/s, 3.6 ps, 4.6%; branch 2 at q = (1/5, 0, 1/3), ×6, 42 cm⁻¹, 3.5 km/s, 1.0 ps, 3.0%; branch 3 at q = (1/5, 0, 0), ×6, 54 cm⁻¹, 5.2 km/s, 0.26 ps, 2.0%; branch 2 at q = (0, 1/5, 1), ×6, 56 cm⁻¹, 2.8 km/s, 1.3 ps, 1.6%; branch 1 at q = (0, 0, 1/3), ×2, 17 cm⁻¹, 4.0 km/s, 2.1 ps, 1.5%; branch 1 at q = (1/5, 0, 0), ×6, 32 cm⁻¹, 3.4 km/s, 0.45 ps, 1.5%. The modes nearest Γ also stand for the longer waves that the mesh misses, so their shares, and those of the lowest frequencies, depend on the mesh. The four-phonon rates are sampled at random, so the lifetime and share of a mode that is scattered mostly that way can be far off.", "It would be 45% higher without four-phonon scattering, the same with one isotope of each element, and the same by relaxation times, which treat every collision as resisting the flow. Tunnelling between modes gives 80% of it, or 0.79 W/(m K), which is left out of the shares of the heat above. In grains of 100 nm, whose walls scatter every phonon, it is 0.98 W/(m K), or 100% as much. That includes 0.79 W/(m K) of tunnelling, which was calculated again with the walls' scattering added to the modes' widths. Of the heat in those grains, tunnelling aside, half is carried below 90 cm⁻¹ and nine tenths below 265, and the lowest three branches carry 46%. With tunnelling, the conductivity within such a grain is 0.94 W/(m K) along a, 0.94 along b and 1.05 along c. Tunnelling isn't calculated again for the mean values without four-phonon scattering and with one isotope of each element, but is held at 0.79 W/(m K).", "By the fitted force constants, the lowest optical mode at Γ is 78 cm⁻¹, with 90% of its kinetic energy on O (25% on O8 and 20% on O1); and the lowest mode of the waves that double the cell, at q = (1/2, 0, 1/2), is 49 cm⁻¹, with 70% of its kinetic energy on O (21% on O1 and 10% on O5) and 12% on S. A mode can be low because its atoms are heavy, so these shares needn't show which atom is held most loosely.", "At 600 K its phonons are strongly damped. Heat then also shifts their frequencies, which is left out, and can change the value by a third or more. The widths and the four-phonon share may be too high, and the conductivity too low, since the crystal has stiff bonds, with phonons up to 1238 cm⁻¹, and where such bonds swing, as in a molecular ion, this method can overstate four-phonon scattering.", "A separate calculation of its harmonic spectrum, by frozen waves, found no imaginary mode at its own wavevectors.", "The remaining notes are on the crystal's structure and ground state.", "The magnetic order is undecided, since the lowest states are too close to rank with confidence."]}, "run_times": {"this_property": ["Drawing of randomly displaced supercells: 8 s on 4 vCPUs (AMD EPYC).", "r²SCAN+U single point, 96 runs (spin-polarised): from 1.8 min (102 atoms, 12 k-points) to 32 min (170 atoms, 12 k-points) on 16 vCPUs (Intel Xeon), summing to 8.6 h.", "phono3py and FourPhonon, phonon Boltzmann transport with three-phonon scattering and randomly sampled four-phonon processes, after a fit of force constants to given forces (34 atoms, 225 three-phonon q-points): 22 min on 16 vCPUs (Intel Xeon).", "Together these used 143 vCPU-hours."]}}